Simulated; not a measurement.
{"series": "Binding of L, with a charge of 0, to give Ca(II) with 1 × L, at a net charge of +2", "what_changes": "the ligand L", "about": "These values are gathered from the members' own records, and the series may have further members that aren't given here. A pair of members is compared in the methods that have both. The methods disagree on it if two put it in opposite orders, each by more than any stated margin, and it's otherwise too close to tell if one is within that margin. Signs are counted likewise. A percentage is null where the mean size is within the margin. Agreement between methods doesn't show that they're right.", "quantities": [{"quantity": "log₁₀ K of binding, with 12 outer waters", "methods_and_checks": ["Single points in def2-TZVPD and SMD water, with any CCSD(T) in a local approximation (DLPNO) and near its basis limit, on B3LYP-D4's structures and vibrations of the lowest forms that a learned potential proposed, at 25 °C. Any CCSD(T) has ωB97M-V's outer waters. All methods share their arrangements, which scatter by about 6 kJ/mol a solute, so small differences between members may be chance. Against 553 binding constants that were measured, or follow from measured constants, ωB97M-V's values with 12 outer waters were 2.5 powers of ten off on average (50% of their mean size), with a mean error of +1.8. The other methods' average misses were: PBE0-D3(BJ) 3.3, r²SCAN-D4 2.9, CCSD(T) 2.5 (on 131). Between like-charged cases that differ only in the ion or the ligand, the 2741 changes were off by 67% of their measured mean size, and 92% of the 1754 of a power of ten or more had the right sign. Within one oxidation state, the 2708 changes were off by 67% of their measured mean size, and 92% of the 1736 of a power of ten or more had the right sign. The check of ωB97M-V, whose marks were 2 powers of ten, 50% and 85%, was missed."], "members": [{"member": "ammonia, as NH₃", "note": "[Ca(H₂O)₈]²⁺ + NH₃ ⇌ [Ca(NH₃)(H₂O)₇]²⁺ + H₂O.", "ωB97M-V": 2.3, "PBE0-D3(BJ)": 1.7, "r²SCAN-D4": 1.4}, {"member": "hydroxylamine, as NH₂OH", "note": "[Ca(H₂O)₈]²⁺ + NH₂OH ⇌ [Ca(NH₂OH)(H₂O)₇]²⁺ + H₂O.", "ωB97M-V": 1.4, "PBE0-D3(BJ)": 2.5, "r²SCAN-D4": 2.8}], "agreement": {"margin": 0.5, "all methods": {"on_each_member's_sign": {"agree": 2, "disagree": 0}, "on_each_pair's_order": {"agree": 0, "disagree": 1}}, "PBE0-D3(BJ) against ωB97M-V": {"on_each_member's_sign": {"agree": 2, "disagree": 0}, "on_each_pair's_order": {"agree": 0, "disagree": 1}, "mean_difference": 0.25, "mean_absolute_difference_as_percent_of_the_mean_size": 45.9, "mean_absolute_difference_in_changes_between_members_as_percent_of_their_mean_size": 188.9}, "r²SCAN-D4 against ωB97M-V": {"on_each_member's_sign": {"agree": 2, "disagree": 0}, "on_each_pair's_order": {"agree": 0, "disagree": 1}, "mean_difference": 0.25, "mean_absolute_difference_as_percent_of_the_mean_size": 62.2, "mean_absolute_difference_in_changes_between_members_as_percent_of_their_mean_size": 255.6}}}, {"quantity": "log₁₀ K of binding, with no outer waters", "methods_and_checks": ["Single points in def2-TZVPD and SMD water, with any CCSD(T) in a local approximation (DLPNO) and near its basis limit, on B3LYP-D4's structures and vibrations of the lowest forms that a learned potential proposed, at 25 °C. Each species' form was chosen by ωB97M-V, allowing for outer waters, and so needn't be its lowest without them, or in another method. Against 553 binding constants that were measured, or follow from measured constants, ωB97M-V's values with no outer waters were 9.3 powers of ten off on average (185% of their mean size), with a mean error of +9.3. The other methods' average misses were: PBE0-D3(BJ) 10.0, r²SCAN-D4 10.1, LC-ωPBE-D3(BJ) 10.4, CCSD(T) 9.1 (on 188). Between like-charged cases that differ only in the ion or the ligand, the 2741 changes were off by 121% of their measured mean size, and 93% of the 1754 of a power of ten or more had the right sign. Within one oxidation state, the 2708 changes were off by 120% of their measured mean size, and 93% of the 1736 of a power of ten or more had the right sign. The check of ωB97M-V, whose marks were 2 powers of ten, 50% and 85%, was missed."], "members": [{"member": "ammonia, as NH₃", "note": "[Ca(H₂O)₉]²⁺ + NH₃ ⇌ [Ca(NH₃)(H₂O)₇]²⁺ + 2 H₂O.", "ωB97M-V": 4.1, "PBE0-D3(BJ)": 4.9, "r²SCAN-D4": 3.8, "LC-ωPBE-D3(BJ)": 5.5}, {"member": "hydroxylamine, as NH₂OH", "note": "[Ca(H₂O)₉]²⁺ + NH₂OH ⇌ [Ca(NH₂OH)(H₂O)₇]²⁺ + 2 H₂O.", "ωB97M-V": 0.5, "PBE0-D3(BJ)": 2.2, "r²SCAN-D4": 1.5, "LC-ωPBE-D3(BJ)": 2.1}], "agreement": {"margin": 0.5, "all methods": {"on_each_member's_sign": {"agree": 1, "disagree": 0, "too_close_to_tell": 1}, "on_each_pair's_order": {"agree": 1, "disagree": 0}}, "PBE0-D3(BJ) against ωB97M-V": {"on_each_member's_sign": {"agree": 1, "disagree": 0, "too_close_to_tell": 1}, "on_each_pair's_order": {"agree": 1, "disagree": 0}, "mean_difference": 1.25, "mean_absolute_difference_as_percent_of_the_mean_size": 54.3, "mean_absolute_difference_in_changes_between_members_as_percent_of_their_mean_size": 25.0}, "r²SCAN-D4 against ωB97M-V": {"on_each_member's_sign": {"agree": 1, "disagree": 0, "too_close_to_tell": 1}, "on_each_pair's_order": {"agree": 1, "disagree": 0}, "mean_difference": 0.35, "mean_absolute_difference_as_percent_of_the_mean_size": 28.3, "mean_absolute_difference_in_changes_between_members_as_percent_of_their_mean_size": 36.1}, "LC-ωPBE-D3(BJ) against ωB97M-V": {"on_each_member's_sign": {"agree": 1, "disagree": 0, "too_close_to_tell": 1}, "on_each_pair's_order": {"agree": 1, "disagree": 0}, "mean_difference": 1.5, "mean_absolute_difference_as_percent_of_the_mean_size": 65.2, "mean_absolute_difference_in_changes_between_members_as_percent_of_their_mean_size": 5.6}}}, {"quantity": "the product's shortest bond from the centre to that ligand, in Å", "methods_and_checks": ["B3LYP-D4 in C-PCM water, with no outer waters. Each species' form was chosen by ωB97M-V, allowing for outer waters, and so needn't be its lowest without them, or in another method."], "members": [{"member": "ammonia, as NH₃", "note": "In [Ca(NH₃)(H₂O)₇]²⁺.", "B3LYP-D4": 2.544}, {"member": "hydroxylamine, as NH₂OH", "note": "In [Ca(NH₂OH)(H₂O)₇]²⁺.", "B3LYP-D4": 2.425}]}]}